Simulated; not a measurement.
{"formula": "YMnNi2", "space_group": "R-3m", "property": "plasma frequency and Fermi velocity", "method": {"name": "r²SCAN", "program": "The DFT code and BoltzTraP2 26.3.1", "known_error": "In our tests on 28 metals, its plasma frequencies missed the measured ones by 13% in the median and were mostly too high, most of all in the magnets Fe and FeSn, at 1.7 and 2.6 times the measured."}, "notes": ["BoltzTraP2 interpolated the bands from 3340 irreducible k-points. The sums over the Fermi surface are at 300 K, without spin–orbit coupling, averaged over magnetic domains. The plasma frequency is Drude's, unscreened. All electrons are taken to have one mean free path λ, which isn't calculated. Correlations that make electrons heavier are left out.", "These are the figures of the magnetic order that is given, and can change much with that order.", "The remaining notes are on the crystal's structure and ground state.", "r²SCAN can give a metal moments that are too large, or that the real one lacks, and can choose the wrong order."], "caution": "The crystal's structure or ground state is in some doubt; see the notes after the results.", "values": {"plasma_frequency_eV": 3.27, "rms_fermi_velocity_1e5_m_per_s": 3.75, "resistivity_times_mean_free_path_1e-16_ohm_m2": 18.2, "lowest_plasma_frequency_eV": 2.45, "highest_plasma_frequency_eV": 3.6, "resistivity_times_mean_free_path_along_best_axis_1e-16_ohm_m2": 15.0, "resistivity_times_mean_free_path_along_worst_axis_1e-16_ohm_m2": 32.4}, "structure": {"cell": {"a": 4.111, "c": 13.73}, "sites": [["Y", "3a", 0, 0, 0], ["Mn", "3b", 0, 0, 0.5], ["Ni", "6c", 0, 0, 0.2007]], "relaxed_in": "r²SCAN", "starting_structure": "a calculated one from the Alexandria database"}, "ground_state": {"method": "r²SCAN", "program": "dft", "energy_above_hull_meV_per_atom": 42, "magnetic_order": "antiferromagnetic"}, "notes_on_the_results": {"notes": ["The plasma frequency is 3.60 eV in the ab plane and 2.45 along c, with a root mean square of 3.27. On their own k-mesh, these sums have 0.49 states per eV and atom at the Fermi level.", "The resistivity times λ is 15.0 × 10⁻¹⁶ Ω m² in the ab plane and 32.4 along c, with a harmonic mean of 18.2.", "The remaining notes are on the crystal's structure and ground state.", "In its magnetic order, a distortion strains the crystal by up to 0.8% and shifts atoms by up to 0.01 Å, which is averaged out in the structure that is given."]}, "run_times": {"this_property": ["r²SCAN single point with band energies, 13 runs (8 atoms, 720 k-points, spin-polarised): from 32 s (bands at 320 k-points) to 88 s (bands at 556 k-points) on 16 vCPUs, summing to 13 min.", "BoltzTraP2, band interpolation and Boltzmann transport, 3 runs (8 atoms, 10 bands): from 6 s (164 irreducible k-points) to 10 s (1,107 irreducible k-points) on 4 vCPUs (AMD EPYC), summing to 22 s.", "BoltzTraP2, band interpolation and Boltzmann transport (8 atoms, 10 bands, 3,340 irreducible k-points): 37 s on 32 vCPUs (AMD EPYC).", "Together these used 3.8 vCPU-hours."]}}